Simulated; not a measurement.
{"formula": "SrCdB2O5", "space_group": "C2/c", "property": "orbital make-up of the electronic states", "method": {"name": "r²SCAN, with Löwdin's projections of the states", "program": "our DFT code", "known_error": "In our tests on 61 crystals, our DFT code and VASP agreed within 0.05 eV on a centre and 1 point on a share nine times in ten, but another choice of orbitals often changes a share by 10 to 60% of itself, and typically moves a centre by 0.1 eV, or by 0.3 for an early metal's d and 0.7 for a metal's p."}, "notes": ["Our DFT code projects the states on free atoms' orbitals, made orthogonal by Löwdin's method, and our own script averages over energy, so counts and shares are approximate.", "A shell's centre is the mean energy of the middle 80% of its filled states, over all its element's atoms, and its marks are the means around their 10% and 90% points. Its count includes its share of the bonds, so a formally empty shell has one too.", "What a shell has below the lowest energy that is counted, as in the 2s bands of N, O and F, is left out, so its count can be short.", "In our tests against measurement (in arXiv:1505.05245 and arXiv:2007.11150), r²SCAN put the d states of Zn and Cd 1.6 to 3.2 eV too high.", "Energies are from the valence-band top, and states are counted down to −12 eV, or −17 for Cd 4d. A shell may have gaps between its marks, so its centre is a mean and needn't be a level. Weight in a distant band can pull a mark far out, and the centre too.", "The shares of the highest filled and the lowest empty state are means over any states that are degenerate with them. Those within 0.3 eV can differ, since a flatter band nearby can outweigh that state.", "The empty d shell of Sr is projected on for the shares, and not for the counts.", "The d shell of Sr is wide enough to take in part of the neighbours' states, so its weight in the filled states can be too high.", "The remaining notes are on the crystal's structure and ground state.", "The gap in r²SCAN is typically 20 to 30% too narrow, by our tests."], "caution": "Some of these results are doubtful; see the notes after them.", "values": {"filled_shells": {"Cd 4d": {"electrons_per_atom": 9.9, "centre_eV": -6.06, "lower_mark_eV": -6.7, "upper_mark_eV": -4.0}, "B 2p": {"electrons_per_atom": 1.1, "centre_eV": -4.53, "lower_mark_eV": -7.4, "upper_mark_eV": -2.3}, "O 2p": {"electrons_per_atom": 5.1, "centre_eV": -2.71, "lower_mark_eV": -6.3, "upper_mark_eV": -0.5}}, "shares_within_0.3_eV_of_the_valence_band_top_percent": {"O 2p": 89, "Cd 4d": 7, "Sr 4d": 1, "B 2p": 1, "the rest": 2}, "shares_within_0.3_eV_of_the_conduction_band_bottom_percent": {"O 2p": 7, "Sr 4d": 1, "B 2p": 1, "the rest": 90}, "shares_of_the_highest_filled_state_percent": {"O 2p": 89, "Cd 4d": 7, "B 2p": 1, "Sr 4d": 1, "the rest": 2}, "shares_of_the_lowest_empty_state_percent": {"O 2p": 5, "Sr 4d": 1, "B 2p": 1, "the rest": 93}}, "structure": {"cell": {"a": 7.64, "b": 10.175, "c": 11.148, "beta": 99.21}, "sites": [["Sr", "4e", 0, 0.1311, 0.25], ["Sr", "4e", 0, 0.684, 0.25], ["Cd", "8f", 0.1635, 0.4017, 0.4429], ["B", "8f", 0.0928, 0.1361, 0.004], ["B", "8f", 0.228, 0.4035, 0.1688], ["O", "8f", 0.0612, 0.195, 0.4763], ["O", "8f", 0.1122, 0.1155, 0.8809], ["O", "8f", 0.1207, 0.4941, 0.6269], ["O", "8f", 0.2078, 0.3216, 0.2606], ["O", "8f", 0.2185, 0.0961, 0.0963]], "relaxed_in": "r²SCAN", "starting_structure": "a measured one from the Crystallography Open Database"}, "ground_state": {"method": "r²SCAN", "program": "our DFT code", "energy_above_hull_meV_per_atom": 0, "magnetic_order": "none"}, "notes_on_the_results": {"notes": ["The rest of the states lies in shells that aren't named, such as most elements' outer s, or in no orbital, as between the atoms. At the conduction-band bottom it is so large that the named shells are a poor description. Most metals' empty p shells aren't projected on, so their neighbours' counts and shares take in part of that weight."]}, "run_times": {"this_property": ["Our DFT code, r²SCAN single point with density of states, 2 runs (36 atoms, 48 k-points, 405-point k-mesh for the density of states): 66 to 67 s each on 16 vCPUs (AMD EPYC).", "Of these, the runs added for the analysis of the shells (methods run: r²SCAN) used 18 vCPU-minutes.", "Of these, the runs added for the analysis of the band edges (methods run: r²SCAN) used 18 vCPU-minutes.", "A calculation may also rest on runs that weren't added for it."]}}